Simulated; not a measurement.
{"title": "Selective deposition: binding and first reactions of GeCl₄ [germanium tetrachloride] on bare Si₀.₅Ge₀.₅(100), with buckled dimers (p(2×2))", "notation": "A star marks what is bound to the surface.", "series": [{"series": "Selective deposition: GeCl₄ [germanium tetrachloride] on each surface", "what_changes": "the surface"}, {"series": "Selective deposition: each precursor on bare Si₀.₅Ge₀.₅(100), with buckled dimers (p(2×2))", "what_changes": "the precursor"}], "method": {"slab": "The slab was cut from the bulk crystal, with 7 atomic layers and an H-capped back. The lowest 2 layers and their H are held. For this record DFT relaxed all but the 32 held atoms of the slab's 72 (Ge₂₈Si₂₈H₁₆), in a periodic cell of 11.07 by 11.07 Å at 90° (1.22 nm²) that is 27.5 Å high.", "dft": "Plane-wave PAW DFT, with a cutoff of 510 eV (around which the plane waves fade out), a 2×2 mesh of k-points shifted from Γ by 0.5 and 0.5 of a step, Gaussian smearing of 0.01 eV and a dipole correction. Each gas is one molecule in a box, at the same cutoff. Structures were converged on r²SCAN+rVV10's own forces, to 0.03 eV/Å unless a doubt says otherwise, by our optimiser, in which a learned potential only chooses the next point. Each energy is then a single point with a search for lower electronic states, magnetic ones included. The values in HSE06-D3(BJ), optB88-vdW and rev-vdW-DF2 are such single points on r²SCAN+rVV10's structures, and not those methods' own minima or saddles. ωB97M-V was run only where r²SCAN+rVV10 gives the slab a gap of over 1.2 eV in all the states concerned.", "search_for_poses": "Poses of the whole molecule were proposed by the learned potential PET-MAD-S 1.6.0 and another learned potential, from 208 starts and by brief heating. DFT relaxed 7 of the lowest. The bound state is the lowest that stayed whole, of those and of the reactions' own starts, and a lower one may exist.", "search_for_reactions": "The sorts of reaction were chosen by rule, from the molecule's groups and the face's sites. Each was searched with the potential PET-MAD (PET-MAD-S 1.6, learned from r²SCAN without spin), with D3(BJ) added, from many docked starts at a few sites of each kind and from the lowest poses, by climbing from half-made bonds and by driving them. A second search with a learned potential proposed further paths. DFT followed the likeliest paths of the likeliest sorts, going by their tops and by how firmly their products are held. A product is its own path's, and a lower one may lie at another site. A saddle has a negative curvature in DFT, and was followed down on both sides. No barrier was searched for between the gas, the bound state and a path's own start. A lower path, or another reaction altogether, may exist.", "warnings": "The optimiser's points go through the program's interface for dynamics, which can warn of a trajectory's energy whenever the search jumps to an unrelated structure. A real change of electronic state at a given structure shows against its single point, and is then listed as a doubt.", "states": "All of these are r²SCAN+rVV10's, unless a key names another method. An atom's number is its place in the cell, and a bonded neighbour is any atom within about 1.3 times the sum of the covalent radii, which at a saddle can be a mere contact. Energies count from the surface before the step, with any arriving gas far away. An imaginary wavenumber is from DFT's curvature along a direction that the optimiser's model gave, so its size is a lower limit. Bader's charges are left out where their basins were doubtful, and on a slab with covalent bonds between like atoms, where their signs can mislead. Löwdin's are on another scale, and are too positive by the electrons that their orbitals miss, as their mean shows. A slab's gap and edges are those of the whole thin slab at its k-points, surface states and underside included, so they aren't the material's own. Those points omit Γ, so they can overstate even the slab's gap, and serve only to compare states. Where a molecule has no bound empty level, its LUMO is a state of its box. The dipole is the whole cell's, and is positive where its positive end is on top. Lists of vibrations hold the other atoms still, and so can give a smaller imaginary one. Positions are those of the molecule and the atoms that hold it, with the vacuum along +z."}, "known_errors": ["This method's transition states missed our check against measurements: r²SCAN+rVV10 put 18 of 19, mostly of small molecules on silicon and metals, lower against the gas than experiments do, and was off by 0.38 eV on average (76% of their mean size, or 3.7 decades in a rate at 250 °C), and rev-vdW-DF2 by 0.30 eV (59%). A second check judged r²SCAN+rVV10's mean errors by pass marks that we fixed beforehand. Its measurements are mostly of small molecules, and its desorptions mostly of weakly bound ones, near 200 K. The 55 free-energy barriers to desorption from metals were 22% off, mostly too high, which passes, but is no better than guessing one value for all (rev-vdW-DF2 was 30% off, mostly too low, and misses). Without Au and Ag r²SCAN+rVV10's error is 32%, which would miss. The 31 on bare oxides and graphite were 18% off, which passes (rev-vdW-DF2 was 29% off, and misses). The 20 prefactors of desorption were 1.5 decades off, mostly too high, which only just passes, but is no better than guessing one value for all. The 16 free-energy barriers to a first reaction on metals were 26% off, mostly too low, which misses (rev-vdW-DF2 was 26% off, mostly too low, and misses). The 14 free-energy barriers to a layer's decomposition on metals were 51% off, mostly too high, which misses, and is no better than guessing one value for all (rev-vdW-DF2 was 50% off, and misses). The worst was four times too high, in a perfect layer that left its fragments no free site, and 3 more layers gave no value. The 10 chances that a precursor reacts at a collision were 4.2 decades off, too high in 8, which misses, and is no better than guessing one value for all (rev-vdW-DF2 was 4.0 decades off, too high in 8, and misses). About half of those references are our estimates from the dose that saturates a face, whereas the calculation is for its best site. The 12 chances that H₂ or CH₄ reacts at a collision with a metal were 1.6 decades off, too high in 12, which passes (rev-vdW-DF2 was 1.0 decades off, too high in 10, and passes). The 43 full layers' densities were 27% off, which misses. On metals the outcome was right for 42 of 43 molecules that react on heating, and 18 of 27 that leave whole, which misses. Another 5 of its slowest cases hadn't ended. No rate was checked for a precursor of Mo, Ru or Hf, on a native oxide, or for any precursor on a layer.", "In r²SCAN+rVV10, 39 bound states moved by 0.02 eV on average (1% of the binding), and by 0.2 eV at most. The tops of 34 fastest reactions moved by 0.11 eV (11% of the barrier): four were lower by 0.1 to 0.5 eV, and three were higher, the worst by 0.8 and 1.2 eV. Once a slower reaction's top fell by 0.5 eV, which made it the fastest. Both searches share their potentials and their rules for sites, so they can miss the same path.", "Outside the rates, energies are electronic ones, extrapolated to no smearing, with no zero-point, thermal or entropy terms and no spin–orbit coupling. They hold for this slab and coverage, and the slab's size wasn't varied for this case.", "The face is one ideal slab, without steps, defects or impurities other than any that its description names, and it carries one such molecule in each cell.", "These are calculated steps on ideal slabs, and no forecast of whether or where a film grows, even where the methods agree. A rule that we built on such steps called 22 of 50 published cases of selective deposition rightly (44%), where always saying “no selectivity” gets 25."], "doubts": ["The alloy is one random arrangement, with each layer half Ge and every dimer Si–Ge, whereas Ge gathers at a real face.", "Scissions were searched for within a row of dimers. One across the trough between two rows is given only if a pose fell that way, and its top might be lower, as one molecule's was by 0.25 eV."], "binding": {"value": {"quantity": "adsorption energy, which is negative where it binds. With its sign turned it's the barrier to desorption, if none lies in the way of adsorption", "eV": {"r²SCAN+rVV10": -0.48, "HSE06-D3(BJ)": -0.68, "optB88-vdW": -0.59, "rev-vdW-DF2": -0.45}, "agreement": "The slab's 4 methods with dispersion agree on the sign, and span 0.23 eV, or 48% of r²SCAN+rVV10's value."}, "relaxed_poses_above_the_lowest_in_r²SCAN+rVV10_eV": "0.00 (it reacted), 0.05 (it reacted), 0.07 (it reacted), 0.09 (it reacted), 2.64, 2.65, 2.65. These are the relaxations' own energies, before any search for a lower magnetic state.", "held_by": "no bond or hydrogen bond, going by distances", "shortest_distances_Å": {"its Cl to the face's Si": 3.25}, "states": {"the surface alone": {"bonded_neighbours_Å": {"Ge46": "Si53 2.35, Ge33 2.47, Ge54 2.51, Ge38 2.52", "Si49": "Si42 2.34, Ge41 2.36, Ge52 2.46"}, "loewdin_charges_e": {"Ge46": 0.0, "Si49": 0.26, "mean of all atoms": 0.04}, "gap_eV": {"r²SCAN+rVV10": 0.57, "HSE06-D3(BJ)": 0.92}, "band_edges_from_the_vacuum_eV": {"r²SCAN+rVV10": {"highest_filled": -5.3, "lowest_empty": -4.73}, "HSE06-D3(BJ)": {"highest_filled": -5.44, "lowest_empty": -4.52}}, "dipole_e_Å": -0.2}, "the free molecule": {"bonded_neighbours_Å": {"Ge73": "Cl77 2.11, Cl74 2.11, Cl76 2.11, Cl75 2.11", "Cl76": "Ge73 2.11", "Cl77": "Ge73 2.11"}, "loewdin_charges_e": {"Ge73": 1.06, "Cl76": -0.19, "Cl77": -0.19, "mean of all atoms": 0.06}, "homo_lumo_gap_eV": {"r²SCAN+rVV10": 5.29, "HSE06-D3(BJ)": 6.33}}, "the bound molecule": {"bonded_neighbours_Å": {"Ge46": "Si53 2.36, Ge33 2.47, Ge38 2.51, Ge54 2.51", "Si49": "Si42 2.35, Ge41 2.37, Ge52 2.47", "Ge73": "Cl74 2.11, Cl75 2.11, Cl77 2.12, Cl76 2.13", "Cl76": "Ge73 2.13", "Cl77": "Ge73 2.12"}, "loewdin_charges_e": {"Ge46": -0.01, "Si49": 0.25, "Ge73": 1.04, "Cl76": -0.16, "Cl77": -0.17, "mean of all atoms": 0.04}, "gap_eV": {"r²SCAN+rVV10": 0.58, "HSE06-D3(BJ)": 0.94}, "dipole_e_Å": -0.06}}, "vibrations": {"method": "r²SCAN+rVV10, harmonic, with imaginary wavenumbers written as negative", "moving_atoms": "Cl4Ge", "zero_point_energy_less_the_reactants_eV": 0.01, "wavenumbers_per_cm": [452, 444, 429, 377, 166, 166, 163, 128, 123, 46, 35, 30, 23, 20, 13]}, "positions_Å": "Ge33 2.73 5.49 12.63; Ge38 -0.01 8.33 12.38; Ge41 4.06 3.98 14.05; Si42 7.02 6.87 13.83; Ge46 1.44 7.09 14.01; Si49 6.18 4.85 14.67; Ge52 7.90 3.32 15.56; Si53 -0.68 6.30 14.66; Ge54 2.39 8.89 15.49; Ge73 4.06 5.59 18.30; Cl74 3.75 6.50 20.18; Cl75 4.93 3.68 18.55; Cl76 5.42 6.79 17.17; Cl77 2.21 5.43 17.28"}, "notes_on_the_binding": ["HSE06-D3(BJ)'s values are less sure, since the program warned of the surface alone and the bound molecule (dispersion reference change)."], "reactions": [{"sort": "scission of its Ge–Cl bond", "equation": "GeCl₄ → GeCl₃* + Cl*", "reacting_bonds": {"where_the_path's_search_began": "with the molecule's Ge brought to a Ge atom bonded to two Ge and one Si, and its Cl to a Si atom bonded to two Ge and one Si, across the bond between those", "bonds_to_form": ["Ge73–Ge52", "Cl75–Si49"], "bonds_to_break": ["Ge73–Cl75"], "bonds_free_to_break_or_stay": ["Ge52–Si49"]}, "outcome": "One saddle was found on the path. The product has a lower form, which a learned potential found and DFT relaxed, and the way to it wasn't calculated. The reaction energy is that form's.", "values": [{"quantity": "barrier, from the bound molecule to the highest saddle", "eV": {"r²SCAN+rVV10": 0.16, "HSE06-D3(BJ)": 0.23, "optB88-vdW": 0.2, "rev-vdW-DF2": 0.18}, "agreement": "The slab's 4 methods with dispersion span 0.07 eV, or 44% of r²SCAN+rVV10's value."}, {"quantity": "energy of the highest saddle, from the reactants apart", "eV": {"r²SCAN+rVV10": -0.32, "HSE06-D3(BJ)": -0.45, "optB88-vdW": -0.38, "rev-vdW-DF2": -0.27}, "agreement": "The slab's 4 methods with dispersion agree on the sign, and span 0.18 eV, or 56% of r²SCAN+rVV10's value."}, {"quantity": "reaction energy with all the products on the surface, from the reactants apart", "eV": {"r²SCAN+rVV10": -3.09, "HSE06-D3(BJ)": -3.26, "optB88-vdW": -3.07, "rev-vdW-DF2": -2.88}, "agreement": "The slab's 4 methods with dispersion agree on the sign, and span 0.38 eV, or 12% of r²SCAN+rVV10's value."}], "notes": ["In the potential, 1 of the 7 paths that were found reached the product with no saddle.", "HSE06-D3(BJ)'s values are less sure, since the program warned of the surface before the step, the path's start, the saddle, the path's end and the settled product (dispersion reference change)."], "states": [{"state": "the path's start", "is": "a minimum", "energy_eV": -0.41, "lengths_Å": {"Ge73–Ge52": 4.16, "Cl75–Si49": 2.98, "Ge73–Cl75": 2.14, "Ge52–Si49": 2.48}, "bonded_neighbours_Å": {"Si49": "Si42 2.34, Ge41 2.37, Ge52 2.48", "Ge52": "Si49 2.48, Ge44 2.52, Ge45 2.55", "Ge73": "Cl77 2.11, Cl76 2.11, Cl74 2.11, Cl75 2.14", "Cl75": "Ge73 2.14"}, "loewdin_charges_e": {"Si49": 0.26, "Ge52": -0.13, "Ge73": 1.04, "Cl75": -0.15, "mean of all atoms": 0.04}, "gap_eV": {"r²SCAN+rVV10": 0.6, "HSE06-D3(BJ)": 0.96}, "dipole_e_Å": 0.02}, {"state": "the saddle", "is": "a saddle", "energy_eV": -0.32, "lengths_Å": {"Ge73–Ge52": 3.47, "Cl75–Si49": 2.43, "Ge73–Cl75": 2.24, "Ge52–Si49": 2.47}, "angles_deg": {"Cl75–Ge73–Ge52": 76, "Si49–Ge52–Ge73": 78, "Ge73–Cl75–Si49": 110, "Ge52–Si49–Cl75": 96}, "imaginary_wavenumber_per_cm": 87, "bonded_neighbours_Å": {"Si49": "Si42 2.35, Ge41 2.39, Ge52 2.47, Cl75 2.43", "Ge52": "Si49 2.47, Ge44 2.50, Ge45 2.52", "Ge73": "Cl77 2.12, Cl76 2.12, Cl74 2.13, Cl75 2.24", "Cl75": "Ge73 2.24, Si49 2.43"}, "loewdin_charges_e": {"Si49": 0.26, "Ge52": -0.17, "Ge73": 0.99, "Cl75": -0.06, "mean of all atoms": 0.04}, "gap_eV": {"r²SCAN+rVV10": 0.61, "HSE06-D3(BJ)": 0.98}, "dipole_e_Å": 0.01}, {"state": "the path's end", "is": "a minimum", "energy_eV": -2.86, "lengths_Å": {"Ge73–Ge52": 2.44, "Cl75–Si49": 2.07, "Ge73–Cl75": 4.46, "Ge52–Si49": 2.47}, "bonded_neighbours_Å": {"Si49": "Cl75 2.07, Si42 2.37, Ge41 2.41, Ge52 2.47", "Ge52": "Ge73 2.44, Ge44 2.45, Ge45 2.46, Si49 2.47", "Ge73": "Cl74 2.14, Cl76 2.17, Cl77 2.18, Ge52 2.44", "Cl75": "Si49 2.07"}, "loewdin_charges_e": {"Si49": 0.43, "Ge52": -0.03, "Ge73": 0.79, "Cl75": -0.21, "mean of all atoms": 0.04}, "gap_eV": {"r²SCAN+rVV10": 0.68, "HSE06-D3(BJ)": 1.07}, "dipole_e_Å": -0.55}, {"state": "the settled product", "bonded_neighbours_Å": {"Si49": "Cl75 2.08, Si42 2.37, Ge41 2.41, Ge52 2.46", "Ge52": "Ge45 2.45, Ge44 2.46, Ge73 2.48, Si49 2.46", "Ge73": "Cl74 2.14, Cl76 2.17, Cl77 2.42, Ge52 2.48", "Cl75": "Si49 2.08"}, "loewdin_charges_e": {"Si49": 0.42, "Ge52": -0.01, "Ge73": 0.74, "Cl75": -0.22, "mean of all atoms": 0.04}, "gap_eV": {"r²SCAN+rVV10": 0.75, "HSE06-D3(BJ)": 1.13}, "dipole_e_Å": -0.32}], "vibrations_at_its_top": {"method": "r²SCAN+rVV10, harmonic, with imaginary wavenumbers written as negative", "moving_atoms": "Cl4Ge2Si", "zero_point_energy_less_the_reactants_eV": 0.0, "wavenumbers_per_cm": [450, 428, 388, 358, 339, 303, 202, 177, 174, 165, 163, 145, 116, 114, 92, 63, 48, 33, 27, 12, -86]}, "positions_Å": {"the saddle": "Ge41 4.11 3.99 13.99; Si42 7.05 6.92 13.86; Ge44 6.97 1.53 14.01; Ge45 9.62 4.22 13.86; Si49 6.14 4.96 14.79; Ge52 7.88 3.34 15.46; Ge73 6.73 4.45 18.54; Cl74 5.90 5.25 20.32; Cl75 5.59 5.68 17.06; Cl76 6.15 2.41 18.49; Cl77 8.79 4.93 18.61", "the settled product": "Ge41 4.15 3.99 14.00; Si42 7.05 6.92 13.87; Ge44 6.87 1.36 13.96; Ge45 9.65 4.29 13.67; Si49 5.98 5.16 15.03; Ge52 7.74 3.44 14.94; Si53 10.36 6.16 14.98; Ge73 9.02 3.28 17.06; Cl74 8.38 3.57 19.08; Cl75 5.65 5.61 17.03; Cl76 10.37 1.59 17.10; Cl77 10.68 5.05 16.97"}}], "other_sorts_that_were_searched": [{"sort": "a reaction in which its Ge–Cl bond parts", "equation": "GeCl₄ → GeCl* + Cl* + Cl* + Cl*", "outcome": "A proposed pose had this reaction, but DFT found no way to it from the gas."}], "rates": {"about": "Rates are by transition-state theory, from each named method's energies on r²SCAN+rVV10's structures, with a value for each temperature. The spread is the range of the methods' logarithms. rev-vdW-DF2 and optB88-vdW are close kin, so their agreement shows little. Gases are ideal, with their translation, rigid rotation, symmetry number and spin. Calculated vibrations are r²SCAN+rVV10's harmonic ones, of the whole molecule and of the surface's light atoms that it engages. A small imaginary one counts as real, and any under 50 cm⁻¹ is raised to that. Every site is taken to cover 0.2 nm², to match the calculated one, to ignore its neighbours and to trap each molecule that strikes it while it's empty. Desorption follows from that by detailed balance. “At once” marks a constant over kT/h, about 10¹³ s⁻¹, where this theory fails and no spread is given. A reaction's rate is how fast an unreacted site is converted for good, if that were its only reaction. A product can fall back until its by-product leaves, or until a further step uses it up, which is assumed to take a second. Only the time that a site spends unreacted is counted, so a rate can exceed that step's. The rate includes the wait for a molecule, so it can't exceed the collisions, and methods that all reach that limit may still differ on the barrier. Tunnelling, other conformers and a weakly bound molecule's free gliding are left out, so the spread isn't the whole error. These are single steps on an ideal face, and not rates of growth.", "celsius": [150, 250, 350, 450], "gas_pressure_Pa": 10, "log10_collisions_with_a_site_per_second": [4.2, 4.2, 4.2, 4.1], "the_whole_molecule": {"vibrations": "calculated", "entropy_of_adsorption_J_per_mol_K_at_250_C_and_1_bar": -148, "desorption": {"log10_prefactor_per_second_at_250_C": 15.7, "arrhenius_activation_energy_eV_at_250_C": {"r²SCAN+rVV10": 0.36, "rev-vdW-DF2": 0.34, "optB88-vdW": 0.48, "HSE06-D3(BJ)": 0.57}, "log10_rate_constant_per_second": {"r²SCAN+rVV10": [11.4, 12.2, 12.8, 13.1], "rev-vdW-DF2": [11.7, 12.5, 13.0, "at once"], "optB88-vdW": [10.0, 11.1, 11.9, 12.4], "HSE06-D3(BJ)": [8.9, 10.2, 11.1, 11.7], "spread": [2.8, 2.3, 1.9, null]}}, "log10_share_of_sites_taken_if_it_did_not_react": {"r²SCAN+rVV10": [-7.1, -8.0, -8.6, -9.0], "rev-vdW-DF2": [-7.5, -8.3, -8.8, -9.2], "optB88-vdW": [-5.8, -6.9, -7.7, -8.2], "HSE06-D3(BJ)": [-4.7, -6.0, -6.9, -7.6], "spread": [2.8, 2.3, 1.9, 1.6]}}, "reactions": [{"equation": "GeCl₄ → GeCl₃* + Cl*", "vibrations": "calculated", "over_its_transition_state_from_the_bound_molecule": {"log10_prefactor_per_second_at_250_C": 12.3, "arrhenius_activation_energy_eV_at_250_C": {"r²SCAN+rVV10": 0.16, "rev-vdW-DF2": 0.17, "optB88-vdW": 0.2, "HSE06-D3(BJ)": 0.23}, "log10_rate_constant_per_second": {"r²SCAN+rVV10": [10.4, 10.8, 11.0, 11.2], "rev-vdW-DF2": [10.2, 10.6, 10.9, 11.1], "optB88-vdW": [9.9, 10.3, 10.6, 10.9], "HSE06-D3(BJ)": [9.5, 10.1, 10.4, 10.7], "spread": [0.9, 0.7, 0.6, 0.5]}}, "log10_reverse_rate_constant_per_second": {"r²SCAN+rVV10": [-20.6, -14.3, -10.0, -6.9], "rev-vdW-DF2": [-18.7, -12.7, -8.7, -5.8], "optB88-vdW": [-19.5, -13.4, -9.2, -6.2], "HSE06-D3(BJ)": [-21.0, -14.6, -10.2, -7.1], "spread": [2.3, 1.9, 1.5, 1.3]}, "log10_chance_that_a_colliding_molecule_reacts_before_it_leaves": {"r²SCAN+rVV10": [-1.0, -1.5, -1.8, -2.0], "rev-vdW-DF2": [-1.5, -1.9, -2.1, -2.3], "optB88-vdW": [-0.4, -0.9, -1.2, -1.5], "HSE06-D3(BJ)": [-0.1, -0.4, -0.8, -1.1], "spread": [1.4, 1.5, 1.3, 1.2]}, "log10_rate_per_site_per_second": {"r²SCAN+rVV10": [3.2, 2.7, 2.4, 2.2], "rev-vdW-DF2": [2.7, 2.3, 2.0, 1.8], "optB88-vdW": [3.8, 3.3, 2.9, 2.6], "HSE06-D3(BJ)": [4.2, 3.8, 3.4, 3.1], "spread": [1.5, 1.5, 1.4, 1.3]}}]}, "run_times": ["placing of the adsorbate's starts, by geometry alone: 2 s on 4 vCPUs (AMD EPYC).", "relaxations with a learned potential, and not DFT, 2 runs (77 atoms): 1 to 16 s each on one shared H100.", "anneals by molecular dynamics, and relaxations with a learned potential, and not DFT, 3 runs (77 atoms): 29 to 81 s each on one shared H100.", "search for poses with the learned potential PET-MAD-S 1.6.0 and D3 (77 atoms): 434 s on 16 vCPUs (Intel Xeon).", "r²SCAN+rVV10 relaxation, with the learned potential PET-MAD choosing the steps, 13 runs (72 to 77 atoms): 37 to 408 s each on 16 vCPUs (AMD EPYC, Intel Xeon).", "r²SCAN+rVV10 single point, with a search for lower electronic states, 10 runs (72 to 77 atoms): 100 to 374 s each on 16 vCPUs (AMD EPYC, Intel Xeon).", "r²SCAN+rVV10 relaxation of a molecule in the DFT code, with the learned potential PET-MAD choosing the steps (5 atoms): 73 s on 8 vCPUs (Intel Xeon).", "r²SCAN+rVV10 single point of a molecule in the DFT code, with a search for lower electronic states (5 atoms): 90 s on 8 vCPUs (Intel Xeon).", "search for the step's paths with the learned potential PET-MAD and D3(BJ) (77 atoms): 2,224 s on 16 vCPUs (AMD EPYC).", "first guesses at the step's saddles with the learned potential PET-MAD and D3(BJ) (77 atoms): 175 s on 16 vCPUs (Intel Xeon).", "searches for saddles and their ends with a learned potential, and not DFT, 3 runs (77 atoms): 8 to 656 s each on one shared H100.", "turning groups about their bonds, with no energies: 2 s on 4 vCPUs (AMD EPYC).", "checks of the proposed structures with the learned potential PET-MAD and D3(BJ) (77 atoms): 119 s on 8 vCPUs (AMD EPYC).", "r²SCAN+rVV10 search for saddles and their ends in the DFT code, with the learned potential PET-MAD choosing the steps (77 atoms): 1,076 s on 32 vCPUs (AMD EPYC).", "rev-vdW-DF2 single point, with a search for lower electronic states, 5 runs (72 to 77 atoms): 91 to 328 s each on 16 vCPUs (AMD EPYC, Intel Xeon).", "optB88-vdW single point, with a search for lower electronic states, 5 runs (72 to 77 atoms): 100 to 396 s each on 16 vCPUs (AMD EPYC, Intel Xeon).", "HSE06-D3(BJ) single point, with a search for lower electronic states, 5 runs (72 to 77 atoms): 386 to 1,632 s each on 16 vCPUs (AMD EPYC, Intel Xeon).", "rev-vdW-DF2 single point of a molecule in the DFT code, with a search for lower electronic states (5 atoms): 64 s on 8 vCPUs (Intel Xeon).", "optB88-vdW single point of a molecule in the DFT code, with a search for lower electronic states (5 atoms): 76 s on 8 vCPUs (Intel Xeon).", "HSE06-D3(BJ) single point of a molecule in the DFT code, with a search for lower electronic states (5 atoms): 75 s on 8 vCPUs (Intel Xeon).", "rev-vdW-DF2 single points on 3 structures in the DFT code, with a search for lower electronic states (77 atoms): 298 s on 16 vCPUs (AMD EPYC).", "optB88-vdW single points on 3 structures in the DFT code, with a search for lower electronic states (77 atoms): 751 s on 16 vCPUs (Intel Xeon).", "HSE06-D3(BJ) single points on 3 structures in the DFT code, with a search for lower electronic states (77 atoms): 3,738 s on 16 vCPUs (Intel Xeon).", "r²SCAN+rVV10 search for saddles and their ends in the DFT code, with the learned potential PET-MAD choosing the steps (77 atoms): 13,899 s on 16 vCPUs (Intel Xeon).", "r²SCAN+rVV10 force constants by finite differences in the DFT code, 5 runs (72 to 77 atoms): 138 to 1,184 s each on 16 vCPUs (AMD EPYC, Intel Xeon).", "r²SCAN+rVV10 force constants by finite differences in the DFT code (5 atoms): 538 s on 8 vCPUs (Intel Xeon)."]}